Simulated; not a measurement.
{"material": "amorphous SiO₂/largely crystalline HfO₂ with an oxide layer of Te, at 10.9×10¹⁴ cations/cm²", "family": "thinner and thicker dipole layers between amorphous silica and largely crystalline hafnia", "design": {"dopant": "Te", "codopant": null, "share": 50, "cations": 12}, "added_cations_1e14_per_cm2": {"Te": 10.88}, "method": "Learned potentials made this structure. NEP89 quenched the two films, and PET-MAD relaxed them, and then, with every mass set to 25 u, melted the middle of the stack at 5000 K, held it at 3200 K for 4.5 ps, cooled it to 1400 K in 9 ps and then to 100 K, and relaxed it. r²SCAN at 500 eV (PAW, Γ point, dipole correction) then relaxed it for up to 12 steps, towards 0.12 eV/Å. Atoms tagged 0 stayed where the potentials put them, and those tagged 2 moved as one body. The undoped stacks' and crystalline oxides' values were calculated beforehand in the DFT code, with the same PAW files. A threshold shift is the vacuum step of a blank, which is the same stack with a layer of HfO₂, less this stack's. The blank's layer has as many cations as this one. What HSE06 adds to the blank is taken from a blank with eight. No cell was tested for whether bonds still join the silica to the hafnia.", "check_against_measurements": "At this dose the method failed its check. With La, Al and Y, mean shifts from the blank were 0.37 V off, where predicting no shift gives 0.29, though the three came out in the measured order. From the stack with no layer, which wasn't the check's zero, they were 0.20 V off. The measured values were interpolated or scaled from other doses, and the other elements and quantities are unchecked at this one. No measured shift was compared for Te.", "limits": "There is no silicon channel, gate metal or fixed charge, and the layer was put at the interface by hand. The potentials have no explicit long-range electrostatics. PET-MAD's energies favour large dipoles more than r²SCAN's do, so it probably exaggerates differences between layers. The slab's free faces can set its gap. The melt's height is fixed by an assumed volume for each oxide, which the added thickness mostly repeats.", "note": "This is one small glass. Its step scatters from glass to glass by 0.6 to 1.2 V, depending on the layer, so only the mean of many is a prediction. A state's shares are as the DFT code divides it among the atoms, and another division would give other shares.", "zero_of_the_shifts": "The blank only adds HfO₂ to HfO₂, which should shift nothing, yet its vacuum step lies 0.41 ± 0.05 V from that of the stack with no layer, for an unknown cause. So the zero of these shifts is unsure by about that much, and those from the blank were mostly more negative than the measured ones.", "threshold_shift_of_all_cells_V": {"mean": -0.941, "standard_error": 0.08, "cells": 128, "mean_from_the_stack_with_no_layer": -0.531}, "r2SCAN": {"vacuum_step_hafnia_less_silica_eV": -2.015, "slab_gap_eV": 2.5, "highest_filled_state_shares": {"Si": 0.03, "O": 0.78, "Hf": 0.0, "Te": 0.19}, "lowest_empty_state_shares": {"Si": 0.01, "O": 0.43, "Hf": 0.01, "Te": 0.55}, "threshold_shift_V": 0.022, "largest_force_left_eV_per_angstrom": 0.104, "dopants": {"Te": {"effective_coordination_number": 3.47, "oxygen_bond_angstrom": 1.937, "share_of_its_oxygens_on_Si": 0.22, "share_of_its_oxygens_on_Hf": 0.59}}, "Si_O_Si_bridges": 44, "oxygens_on_one_Si": 9, "O_O_bonds": 0}, "structure_from_the_learned_potentials": {"cell_angstrom": [10.5, 10.5, 32.0], "elements": "Si Si Si O O Si O Si O O O O O Si O Si O Si O O O Si O O Si O O O O O Si Si Si O Si Si O Si O O O O Si O Si O O O O O Si Si O O O Si Si O O O Si O O Si O O O O O O O O O O Hf O Hf Hf Hf O O Hf O O O O O O Hf Hf O Hf Hf O O Hf Hf O O Hf Hf Hf O O O Hf O Hf O Hf Hf O O O O O Hf O O Hf O O O O O O O O O O Hf O O O O O Hf O O Hf O O O Hf O O Te O Te Te O Te Te O O O O Te O Te Te O O O Te O O Te O Te O O O O O O O O Te O", "tags": "011111111000010101011101111100100011001111100111110000000001000010010111211122221121122112212122121221212111221211121122111121211211222121222221111111111111111111111111111111111111", "positions_angstrom": [[6.223, 4.49, 6.609], [6.023, 4.299, 9.684], [8.377, 2.653, 10.544], [2.991, 2.559, 12.043], [8.605, 8.374, 12.771], [1.07, 5.829, 10.891], [0.823, 5.039, 9.508], [10.086, 8.217, 12.209], [0.732, 8.345, 13.38], [4.187, 0.811, 5.959], [7.568, 8.087, 6.06], [6.368, 3.982, 8.137], [7.666, 4.291, 5.861], [4.561, 7.93, 13.659], [9.73, 7.758, 7.542], [4.392, 2.348, 11.3], [4.166, 2.169, 8.153], [8.48, 1.24, 13.384], [9.373, 4.705, 7.796], [8.548, 2.071, 12.011], [9.571, 5.338, 16.988], [1.779, 9.382, 14.046], [4.89, 8.663, 6.414], [4.482, 3.244, 22.794], [7.171, 9.095, 12.239], [5.712, 5.833, 9.888], [6.918, 7.739, 11.195], [7.012, 10.167, 10.943], [3.679, 10.112, 8.252], [10.27, 10.38, 7.269], [7.426, 0.059, 9.436], [9.988, 9.17, 8.283], [6.169, 7.696, 6.869], [6.127, 0.39, 8.434], [5.98, 7.41, 9.964], [3.343, 7.699, 11.04], [9.416, 6.224, 5.512], [9.2, 7.764, 6.007], [9.787, 3.279, 10.138], [2.469, 6.498, 10.47], [3.284, 8.806, 14.154], [10.33, 9.474, 11.213], [1.219, 9.768, 10.398], [8.571, 9.499, 8.96], [10.389, 3.931, 8.808], [4.544, 8.141, 10.106], [8.108, 1.524, 9.452], [7.287, 3.829, 10.558], [2.414, 9.001, 11.186], [10.023, 1.044, 13.799], [9.216, 4.729, 6.166], [3.746, 9.859, 6.632], [6.428, 7.874, 8.493], [5.076, 3.48, 6.004], [2.205, 9.547, 6.092], [0.645, 10.102, 5.936], [0.906, 2.618, 6.266], [0.977, 9.071, 8.903], [0.717, 1.18, 5.464], [4.721, 3.564, 10.312], [3.995, 2.358, 6.533], [5.842, 6.102, 6.571], [2.51, 2.918, 6.141], [4.596, 0.791, 8.915], [4.445, 0.952, 10.502], [0.59, 2.769, 7.886], [10.373, 3.712, 5.59], [1.4, 0.853, 10.592], [10.183, 8.895, 5.241], [5.762, 8.87, 13.151], [7.505, 10.484, 13.352], [3.933, 7.07, 12.432], [9.696, 4.591, 24.937], [5.613, 2.371, 12.422], [7.945, 4.815, 21.407], [2.24, 8.95, 17.919], [0.947, 0.456, 25.23], [6.196, 8.364, 26.327], [2.692, 3.118, 26.329], [6.196, 9.838, 24.938], [0.917, 0.732, 23.074], [7.827, 9.978, 21.317], [6.195, 1.866, 24.744], [0.585, 1.706, 20.935], [6.038, 1.154, 17.257], [4.444, 1.821, 26.702], [0.946, 1.826, 26.702], [4.413, 8.498, 22.792], [6.245, 2.078, 22.619], [9.696, 3.12, 26.329], [2.697, 9.841, 24.943], [9.701, 7.595, 22.656], [6.193, 3.116, 26.329], [2.997, 6.364, 20.832], [0.946, 7.074, 26.703], [9.699, 8.369, 26.331], [2.65, 2.127, 22.627], [2.696, 1.868, 24.744], [6.25, 8.626, 21.073], [4.446, 0.454, 25.229], [4.443, 5.702, 25.222], [4.72, 5.557, 16.147], [6.199, 7.114, 24.74], [6.041, 0.693, 21.112], [7.942, 1.821, 26.7], [1.071, 10.087, 21.294], [2.882, 0.735, 21.194], [2.691, 7.398, 22.563], [7.947, 7.071, 26.696], [0.945, 5.707, 25.226], [6.236, 7.338, 22.691], [0.942, 4.268, 26.756], [0.816, 3.397, 22.909], [0.448, 0.058, 19.1], [3.311, 1.298, 18.497], [4.444, 4.262, 26.75], [9.635, 2.135, 22.581], [1.038, 8.556, 22.799], [9.702, 1.87, 24.746], [2.696, 8.366, 26.329], [1.29, 6.331, 18.537], [0.786, 3.551, 18.606], [1.223, 9.625, 15.557], [7.965, 0.722, 23.056], [7.944, 4.264, 26.752], [7.851, 5.987, 23.131], [9.698, 9.841, 24.942], [7.905, 8.542, 22.875], [9.626, 3.649, 21.016], [6.195, 4.588, 24.937], [4.433, 9.957, 21.379], [2.881, 5.294, 15.188], [4.447, 7.069, 26.696], [2.694, 7.118, 24.742], [9.706, 7.12, 24.743], [4.415, 5.896, 23.008], [7.944, 5.703, 25.225], [4.466, 0.734, 23.123], [2.693, 4.59, 24.941], [7.946, 0.452, 25.229], [4.448, 9.511, 26.754], [7.944, 9.513, 26.755], [0.948, 9.516, 26.759], [2.95, 7.469, 19.07], [4.444, 3.552, 17.052], [5.056, 7.04, 14.896], [4.834, 2.305, 18.384], [1.686, 3.052, 14.167], [7.953, 4.404, 17.534], [4.583, 4.673, 21.37], [10.404, 6.873, 11.323], [6.369, 8.198, 19.019], [0.858, 4.702, 21.396], [1.255, 4.921, 12.266], [6.723, 5.591, 16.834], [1.075, 5.995, 22.995], [8.69, 1.262, 20.714], [2.753, 4.436, 13.445], [4.604, 8.924, 19.313], [1.039, 1.743, 12.495], [1.964, 0.055, 17.081], [9.717, 9.22, 21.234], [7.58, 9.616, 19.2], [2.623, 3.64, 21.225], [5.759, 2.443, 14.306], [4.101, 6.443, 17.843], [7.661, 2.329, 14.431], [0.968, 4.918, 17.357], [2.585, 8.787, 20.835], [5.597, 10.183, 16.055], [6.062, 8.698, 17.058], [7.914, 4.968, 19.274], [3.752, 0.057, 16.143], [6.204, 6.041, 21.147], [2.015, 0.329, 13.301], [7.98, 3.285, 22.877], [6.286, 3.497, 21.093], [9.542, 6.239, 21.246], [10.023, 1.713, 19.363], [5.561, 4.248, 14.569]]}, "structure_after_r2SCAN": {"cell_angstrom": [10.5, 10.5, 32.0], "elements": "Si Si Si O O Si O Si O O O O O Si O Si O Si O O O Si O O Si O O O O O Si Si Si O Si Si O Si O O O O Si O Si O O O O O Si Si O O O Si Si O O O Si O O Si O O O O O O O O O O Hf O Hf Hf Hf O O Hf O O O O O O Hf Hf O Hf Hf O O Hf Hf O O Hf Hf Hf O O O Hf O Hf O Hf Hf O O O O O Hf O O Hf O O O O O O O O O O Hf O O O O O Hf O O Hf O O O Hf O O Te O Te Te O Te Te O O O O Te O Te Te O O O Te O O Te O Te O O O O O O O O Te O", "tags": "011111111000010101011101111100100011001111100111110000000001000010010111211122221121122112212122121221212111221211121122111121211211222121222221111111111111111111111111111111111111", "positions_angstrom": [[6.223, 4.49, 6.609], [6.04, 4.294, 9.686], [8.38, 2.649, 10.54], [3.009, 2.546, 12.036], [8.613, 8.339, 12.791], [1.101, 5.809, 10.925], [0.797, 5.036, 9.547], [10.112, 8.219, 12.265], [0.705, 8.402, 13.487], [4.187, 0.811, 5.959], [7.568, 8.087, 6.06], [6.368, 3.982, 8.137], [7.666, 4.291, 5.861], [4.555, 7.859, 13.666], [9.73, 7.758, 7.542], [4.426, 2.313, 11.315], [4.166, 2.169, 8.153], [8.503, 1.191, 13.354], [9.373, 4.705, 7.796], [8.558, 2.049, 12.0], [9.576, 5.353, 17.152], [1.821, 9.421, 14.065], [4.89, 8.663, 6.414], [4.428, 2.936, 22.774], [7.182, 9.042, 12.225], [5.689, 5.822, 9.896], [6.948, 7.7, 11.179], [7.006, 10.125, 10.941], [3.679, 10.112, 8.252], [10.27, 10.38, 7.269], [7.416, 0.046, 9.436], [9.988, 9.17, 8.283], [6.169, 7.696, 6.869], [6.127, 0.39, 8.434], [5.988, 7.391, 9.957], [3.354, 7.659, 11.045], [9.416, 6.224, 5.512], [9.2, 7.764, 6.007], [9.797, 3.242, 10.126], [2.49, 6.464, 10.451], [3.3, 8.781, 14.139], [10.348, 9.458, 11.245], [1.229, 9.731, 10.405], [8.571, 9.499, 8.96], [10.389, 3.931, 8.808], [4.564, 8.139, 10.145], [8.074, 1.52, 9.465], [7.314, 3.847, 10.563], [2.401, 8.943, 11.208], [10.048, 0.948, 13.738], [9.216, 4.729, 6.166], [3.746, 9.859, 6.632], [6.428, 7.874, 8.493], [5.076, 3.48, 6.004], [2.205, 9.547, 6.092], [0.645, 10.102, 5.936], [0.906, 2.618, 6.266], [0.977, 9.071, 8.903], [0.717, 1.18, 5.464], [4.765, 3.528, 10.335], [3.995, 2.358, 6.533], [5.842, 6.102, 6.571], [2.51, 2.918, 6.141], [4.596, 0.791, 8.915], [4.447, 0.925, 10.505], [0.59, 2.769, 7.886], [10.373, 3.712, 5.59], [1.424, 0.815, 10.602], [10.183, 8.895, 5.241], [5.791, 8.767, 13.165], [7.497, 10.449, 13.337], [3.92, 7.012, 12.441], [9.648, 4.255, 24.927], [5.618, 2.29, 12.458], [7.923, 4.499, 21.366], [2.384, 8.636, 17.809], [0.9, 0.12, 25.22], [6.148, 8.028, 26.317], [2.644, 2.782, 26.319], [6.148, 9.502, 24.927], [0.871, 0.408, 23.056], [7.81, 9.656, 21.349], [6.148, 1.53, 24.734], [0.562, 1.406, 20.91], [6.463, 0.84, 17.03], [4.396, 1.485, 26.692], [0.898, 1.49, 26.692], [4.379, 8.184, 22.749], [6.199, 1.762, 22.624], [9.648, 2.784, 26.319], [2.65, 9.505, 24.933], [9.659, 7.26, 22.633], [6.145, 2.781, 26.318], [2.999, 6.05, 20.826], [0.898, 6.738, 26.692], [9.651, 8.033, 26.321], [2.607, 1.786, 22.628], [2.648, 1.532, 24.734], [6.258, 8.3, 21.076], [4.398, 0.118, 25.218], [4.396, 5.367, 25.212], [4.842, 5.396, 16.134], [6.151, 6.779, 24.73], [6.029, 0.378, 21.134], [7.894, 1.486, 26.69], [1.042, 9.753, 21.269], [2.839, 0.404, 21.192], [2.667, 7.08, 22.547], [7.899, 6.736, 26.686], [0.897, 5.372, 25.216], [6.207, 7.01, 22.684], [0.894, 3.932, 26.745], [0.779, 3.077, 22.924], [0.443, -0.311, 19.136], [3.977, 1.041, 18.666], [4.397, 3.927, 26.74], [9.604, 1.826, 22.577], [1.02, 8.226, 22.772], [9.654, 1.535, 24.735], [2.649, 8.031, 26.319], [1.364, 6.047, 18.494], [0.699, 3.288, 18.422], [1.387, 9.786, 15.609], [7.933, 0.412, 23.053], [7.896, 3.928, 26.741], [7.797, 5.645, 23.119], [9.65, 9.505, 24.932], [7.871, 8.218, 22.911], [9.62, 3.361, 21.044], [6.147, 4.252, 24.927], [4.409, 9.65, 21.328], [2.988, 5.057, 15.284], [4.4, 6.734, 26.686], [2.647, 6.782, 24.732], [9.659, 6.784, 24.733], [4.383, 5.56, 22.992], [7.897, 5.367, 25.214], [4.42, 0.416, 23.106], [2.645, 4.255, 24.93], [7.898, 0.117, 25.219], [4.4, 9.175, 26.744], [7.897, 9.177, 26.744], [0.9, 9.181, 26.749], [2.993, 7.144, 19.055], [4.985, 3.286, 17.093], [5.008, 6.978, 14.932], [5.491, 2.0, 18.362], [1.693, 2.988, 14.15], [7.997, 4.292, 17.401], [4.56, 4.353, 21.34], [10.47, 6.87, 11.409], [6.422, 7.902, 19.018], [0.863, 4.352, 21.382], [1.317, 4.914, 12.304], [6.843, 5.596, 16.808], [1.012, 5.667, 22.963], [8.68, 0.95, 20.7], [2.792, 4.337, 13.457], [4.649, 8.592, 19.312], [1.045, 1.709, 12.454], [2.342, -0.162, 17.159], [9.683, 8.898, 21.26], [7.585, 9.343, 19.24], [2.545, 3.308, 21.241], [5.826, 2.325, 14.33], [4.206, 6.143, 17.886], [7.722, 2.263, 14.421], [0.924, 4.713, 17.274], [2.562, 8.468, 20.788], [5.88, 9.852, 15.961], [6.201, 8.437, 17.095], [7.802, 4.481, 19.21], [4.052, -0.196, 16.196], [6.144, 5.709, 21.13], [2.052, 0.327, 13.263], [7.943, 2.966, 22.859], [6.234, 3.177, 21.103], [9.394, 5.992, 21.178], [10.008, 1.321, 19.341], [5.643, 4.132, 14.557]]}, "run_times": ["melt and quench of 2 cells with the learned potential PET-MAD, 64 runs (180 atoms): 2,871 to 10,060 s each on 4 vCPUs (AMD EPYC, Intel Xeon).", "r²SCAN relaxation, 128 runs (180 atoms): 181 to 1,734 s each on 16 vCPUs (AMD EPYC, Intel Xeon).", "HSE06 single point, 4 runs (180 atoms): 1,315 to 2,470 s each on 16 vCPUs (Intel Xeon)."]}